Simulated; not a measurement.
{"formula": "LiMgPdSn", "space_group": "F-43m", "property": "relaxed structure and formation energy", "method": {"name": "r²SCAN", "program": "dft", "known_error": "On alloys and other crystals with few anions or none in our tests, it missed measured formation enthalpies by 0.05 eV per atom and volumes by 1.5% on average. Its competing phases and elements may have used one too. Put on one zero, their energies agreed within 0.13 meV per atom in nine of ten, but about one magnetic run in fifty ended in another state."}, "notes": ["A learned potential took the relaxation's first steps, and DFT finished it. No distortion of lower symmetry was looked for, except any that an order of spins or orbitals brings, so the crystal may be unstable against one.", "The values with spin–orbit coupling rest on a further run, with no atom moved. All the others leave it out.", "The hull is built from a list of measured and predicted phases of these elements, in the same method. Most of those were relaxed by a learned potential and then loosely by DFT, which in a few left the potential's cell as it was.", "In our tests the cohesive energies of 22 transition metals missed by 0.4 eV per atom on average, and a compound carries its elements' errors in proportion.", "The states at the Fermi level are averaged over about 0.1 eV.", "Our list of phases has no other structure of this formula, so none was compared.", "r²SCAN puts grey tin, the reference for Sn, about 0.1 eV per atom too far below white tin, the metal (against the real difference in Mehl et al., arXiv:2010.07168). So a metal's formation energy can be about 0.1 eV too high for each Sn atom, as our fit to measured intermetallics also finds, with a wide scatter. That changes its energy above the hull only where elemental Sn is a competing phase."], "structure": {"cell": {"a": 6.46}, "sites": [["Li", "4a", 0, 0, 0], ["Mg", "4c", 0.25, 0.25, 0.25], ["Pd", "4b", 0.5, 0.5, 0.5], ["Sn", "4d", 0.75, 0.75, 0.75]], "relaxed_in": "r²SCAN", "before_relaxation": {"source": "a measured one from the Crystallography Open Database", "space_group": "F-43m", "cell": {"a": 6.42}, "sites": [["Li", "4a", 0, 0, 0], ["Mg", "4c", 0.25, 0.25, 0.25], ["Pd", "4b", 0.5, 0.5, 0.5], ["Sn", "4d", 0.75, 0.75, 0.75]]}}, "values": {"formation_energy_eV_per_atom": -0.596, "energy_above_hull_meV_per_atom": 0, "cohesive_energy_eV_per_atom": 3.26, "band_gap_eV": 0.0, "states_at_fermi_level_per_eV_per_atom": 0.26, "unenhanced_sommerfeld_coefficient_mJ_per_K2_per_mol_of_atoms": 0.61, "density_g_per_cm3": 6.32, "volume_Å3_per_atom": 16.85, "magnetic_order": "none", "formation_energy_with_spin_orbit_eV_per_atom": -0.594, "band_gap_with_spin_orbit_eV": 0.0, "states_at_fermi_level_with_spin_orbit_per_eV_per_atom": 0.26, "dimensions_of_bonding": 3, "is_polar": false, "nearest_neighbours_Å": {"Li–Mg": 2.8, "Mg–Pd": 2.8, "Pd–Sn": 2.8}, "neighbours": {"Li": "4 Mg at 2.80 Å, 4 Sn at 2.80 Å and 6 Pd at 3.23 Å", "Mg": "4 Li at 2.80 Å, 4 Pd at 2.80 Å and 6 Sn at 3.23 Å", "Pd": "4 Mg at 2.80 Å, 4 Sn at 2.80 Å and 6 Li at 3.23 Å", "Sn": "4 Pd at 2.80 Å, 4 Li at 2.80 Å and 6 Mg at 3.23 Å"}, "lowest_mixture_of_other_formulas": [{"formula": "Li2MgPd2Sn2", "space_group": "R-3m", "share_of_atoms": 0.65, "formation_energy_eV_per_atom": -0.604, "structure_is_by_analogy": true}, {"formula": "MgPd", "space_group": "Pm-3m", "share_of_atoms": 0.129, "formation_energy_eV_per_atom": -0.717, "structure_is_from": "the Materials Project"}, {"formula": "Li9Mg3Sn4", "space_group": "P-42m", "share_of_atoms": 0.114, "formation_energy_eV_per_atom": -0.419, "structure_is_from": "our own calculations"}, {"formula": "Mg2Sn", "space_group": "Fm-3m", "share_of_atoms": 0.107, "formation_energy_eV_per_atom": -0.26, "structure_is_from": "the Materials Project"}], "energy_above_that_mixture_meV_per_atom": -35}, "measured": ["Measured at an unlisted temperature: a = 6.420 Å (Zeitschrift für Naturforschung B 35, 1341, 1980; COD 7221473). The relaxed volume is 1.9% larger.", "Measured: volume 16.54 Å³/atom (diffraction)."], "notes_on_the_results": {"notes": ["The formation energy is relative to bcc Li, hcp Mg, fcc Pd (ferromagnetic in r²SCAN, unlike the real metal; the moments lower it by about 10 meV per atom) and grey Sn.", "The relaxed crystal is itself among the listed phases, one from the Materials Project, and the Materials Project or the COD lists a sample in its space group.", "No moments survive from a start with parallel spins."]}, "run_times": {"relaxation_and_ground_state": ["r²SCAN single point, 3 runs (4 atoms): from 5 s (8×8×8 k-mesh, light settings) to 7 s (8×8×8 k-mesh, spin-polarised, light settings) on 4 vCPUs (AMD EPYC), summing to 18 s.", "r²SCAN relaxation, 2 runs (4 atoms, 4 steps): 8 s (8×8×8 k-mesh) and 14 s (15×15×15 k-mesh) on 4 vCPUs (AMD EPYC).", "r²SCAN single point with band energies (4 atoms, 9×9×9 k-mesh, bands at 132 k-points): 10 s on 4 vCPUs (AMD EPYC).", "r²SCAN single point with density of states (4 atoms, 13×13×13 k-mesh): 10 s on 4 vCPUs (AMD EPYC).", "r²SCAN+SOC single point with density of states (4 atoms, 13×13×13 k-mesh): 9 s on 16 vCPUs (AMD EPYC).", "Together these used 6.4 vCPU-minutes."]}}